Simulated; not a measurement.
{"formula": "BeSiN2", "space_group": "Pna2_1", "property": "point defect", "of": {"defect": "Fe on Be's site"}, "method": {"name": "HSE06 supercell at one k-point, with the atoms held where r²SCAN left them after a search in PBEsol, and corrected for its size", "program": "VASP 6.6.1, with our DFT code for the band gap and the permittivities, and pydefect 0.10.1 for the correction", "known_error": "Twelve levels of V to Ni in five semiconductors, none an oxide or halide, lay 0.2 eV too near the valence band on average and up to 0.75."}, "notes": ["Charges from +4 to −4 were calculated, in a supercell of 128 atoms whose images lie 11.0 Å apart. There, at one mean-value k-point, away from Γ, VASP relaxed 42 defect structures with PBEsol, and then, with r²SCAN, the best at each charge that the defect held. A relaxation stops, often at its first step in the second functional, once it is predicted to gain under 4 meV more in the first or 8 meV in the second, and that gain is counted. One that runs out of steps may have up to 50 meV left. The size correction (after Kumagai and Oba) uses a static permittivity of 8.0 to 9.1 by axis.", "Where Fe has a partly filled d or f shell, its levels are less sure, since its structures and spins are r²SCAN's, and a hybrid too can misplace such a shell.", "An electron that might trap itself beside it wasn't sought. Only the nearest neighbours are listed, so longer bonds may be left out.", "The remaining notes are on the crystal's structure and ground state.", "The gap in r²SCAN is typically 20 to 30% too narrow, by our tests."], "caution": "Some of these results are doubtful; see the notes after them.", "structure": {"cell": {"a": 4.971, "b": 5.741, "c": 4.673}, "sites": [["Be", "4a", 0.083, 0.1253, 0], ["Si", "4a", 0.0851, 0.6251, -0.0003], ["N", "4a", 0.0847, 0.1281, 0.3795], ["N", "4a", 0.0791, 0.6221, 0.374]], "relaxed_in": "r²SCAN", "starting_structure": "a measured one from the Crystallography Open Database"}, "values": {"host_band_gap_eV": 6.5, "stable_charges": [1, 0, -1, -2], "transition_levels": [{"charges": "+1/0", "above_valence_band_eV": 2.29, "below_conduction_band_eV": 4.22}, {"charges": "0/-1", "above_valence_band_eV": 4.97, "below_conduction_band_eV": 1.53}, {"charges": "-1/-2", "above_valence_band_eV": 6.17, "below_conduction_band_eV": 0.33}]}, "ground_state": {"method": "r²SCAN", "program": "our DFT code", "energy_above_hull_meV_per_atom": 0, "magnetic_order": "none"}, "notes_on_the_results": {"notes": ["VASP then ran HSE06 on seven of the defect's structures and on the perfect cell, with the atoms held. Those are the states that were stable in r²SCAN or might become so, and the hybrid hasn't tested any other charge. The valence-band top is the perfect cell's highest level, moved by r²SCAN's step from its k-point to the true top, and the gap of 6.5 eV is HSE06's by our DFT code.", "As the Fermi level rises through the gap, the defect's charge goes from +1 to 0, then −1, then −2. (+1/0) lies 2.29 eV above the valence-band top and 4.22 eV below the conduction-band bottom. (0/−1) lies 4.97 eV above the valence-band top and 1.53 eV below the conduction-band bottom. (−1/−2) lies 6.17 eV above the valence-band top and 0.33 eV below the conduction-band bottom.", "Counting from the valence-band top, the study from r²SCAN's energies, in the same gap, has (+2/+1) at 0.27 eV; (+1/0) at 2.71 eV; (0/−1) at 4.81 eV; (−1/−2) at 5.94 eV.", "At a charge of 0, with four unpaired electrons and 94% of the atoms' spin on one Fe, it has 4 N at 1.95 to 1.98 Å, where Be had 4 N at 1.77 Å. At a charge of −1, with three unpaired electrons and 97% of the atoms' spin on one Fe, it has 4 N at 1.98 to 2.03 Å, where Be had 4 N at 1.77 Å. At a charge of +1, with five unpaired electrons and 87% of the atoms' spin on one Fe, it has 4 N at 1.91 Å, where Be had 4 N at 1.77 Å. At a charge of −2, with two unpaired electrons and 91% of the atoms' spin on one Fe, it has 4 N at 1.96 to 2.19 Å, where Be had 4 N at 1.77 Å, and lies 0.3 Å off the site.", "HSE06 often makes so wide a gap too narrow, by a few tenths of an eV or, in the widest, by over 2 eV, so levels may lie further from one edge or both than is given, and one just inside the true gap may be missed."]}, "run_times": {"this_property": ["Our DFT code, r²SCAN single point (16 atoms, 72 k-points): 4 s on 4 vCPUs (AMD EPYC).", "Our DFT code, HSE06 single point with band energies (16 atoms, 54 k-points, bands at 3 k-points): 18 s on 16 vCPUs (AMD EPYC).", "Our DFT code, r²SCAN single point with band energies (16 atoms, 180 k-points, bands at 4 k-points): 16 s on 4 vCPUs (AMD EPYC).", "Our DFT code, r²SCAN DFPT Γ-point phonons, permittivity and Born charges with their ground state (16 atoms, 72 k-points, further k-points of its own for the field's response): 11 s on 16 vCPUs (AMD EPYC).", "pydefect, finite-size charge corrections, 56 runs: 1 to 4 s each on 4 vCPUs, summing to 2.0 min.", "Its runs, timed or not, include those on the perfect crystal, and the semilocal search for the defect's structures."]}}